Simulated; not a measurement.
{"formula": "Ca2AgSn8", "space_group": "P4/mmm", "property": "orbital make-up of the electronic states", "method": {"name": "r²SCAN, with Löwdin's projections of the states", "program": "our DFT code", "known_error": "In our tests on 61 crystals, our DFT code and VASP agreed within 0.05 eV on a centre and 1 point on a share nine times in ten, but another choice of orbitals often changes a share by 10 to 60% of itself, and typically moves a centre by 0.1 eV, or by 0.3 for an early metal's d and 0.7 for a metal's p."}, "notes": ["Our DFT code projects the states on free atoms' orbitals, made orthogonal by Löwdin's method, and our own script averages over energy, so counts and shares are approximate.", "A shell's centre is the mean energy of the middle 80% of its filled states, over all its element's atoms, and its marks are the means around their 10% and 90% points. Its count includes its share of the bonds, so a formally empty shell has one too.", "Energies are from the Fermi level, and states are counted down to −12 eV, or −17 for Sn 5s and Sn 5p. A shell may have gaps between its marks, so its centre is a mean and needn't be a level. Weight in a distant band can pull a mark far out, and the centre too.", "Densities of states are of both spins, and are converged to about 5%, except beside narrow peaks and in dips. Those at the Fermi level are averaged over about 0.1 eV, so beside a steep edge they take in its tail.", "The rest of the states lies in shells that aren't named, such as most elements' outer s, or in no orbital, as between the atoms. Most metals' empty p shells aren't projected on, so their neighbours' counts and shares take in part of that weight.", "The empty d shell of Ca is projected on for the shares, and not for the counts.", "The d shell of Ca is wide enough to take in part of the neighbours' states, so its weight at the Fermi level can be too high.", "These states are calculated without spin–orbit coupling, which would split Sn 5p.", "The remaining notes are on the crystal's structure and ground state.", "r²SCAN puts grey tin, the reference for Sn, about 0.1 eV per atom too far below white tin, the metal (against the real difference in Mehl et al., arXiv:2010.07168). So a metal's formation energy can be about 0.1 eV too high for each Sn atom, as our fit to measured intermetallics also finds, with a wide scatter. That changes its energy above the hull only where elemental Sn is a competing phase."], "values": {"filled_shells": {"Ag 4d": {"electrons_per_atom": 9.8, "centre_eV": -5.53, "lower_mark_eV": -6.5, "upper_mark_eV": -4.4}, "Sn 5s": {"electrons_per_atom": 1.7, "centre_eV": -6.89, "lower_mark_eV": -9.6, "upper_mark_eV": -1.9}, "Sn 5p": {"electrons_per_atom": 2.7, "centre_eV": -2.96, "lower_mark_eV": -7.5, "upper_mark_eV": -0.6}}, "states_at_the_fermi_level_per_eV_per_atom": 0.46, "mean_states_per_eV_per_atom_in_ranges_from_the_fermi_level": {"−1.5 to 0 eV": 0.45, "−0.3 to 0 eV": 0.44, "0 to 0.3 eV": 0.39, "0 to 1.5 eV": 0.48}, "shares_at_the_fermi_level_percent": {"Sn 5p": 65, "Sn 5s": 15, "Ca 3d": 12, "Ag 4d": 2, "the rest": 5}, "states_at_the_fermi_level_per_eV_per_atom_of_its_element": {"Ca 3d": 0.31, "Ag 4d": 0.092, "Sn 5s": 0.096, "Sn 5p": 0.41}}, "structure": {"cell": {"a": 4.753, "c": 12.946}, "sites": [["Ca", "2g", 0, 0, 0.3205], ["Ag", "1a", 0, 0, 0], ["Sn", "2e", 0, 0.5, 0.5], ["Sn", "2h", 0.5, 0.5, 0.3142], ["Sn", "4i", 0, 0.5, 0.1323]], "relaxed_in": "r²SCAN", "starting_structure": "a calculated one from the Alexandria database"}, "ground_state": {"method": "r²SCAN", "program": "our DFT code", "energy_above_hull_meV_per_atom": 122, "magnetic_order": "none"}, "notes_on_the_results": {"notes": ["Within 1.5 eV of the Fermi level the density of states, per eV and atom and averaged over about 0.1 eV, is highest (0.58) at +1.45 eV. Within 1.5 eV of the Fermi level it is lowest (0.35) at +0.20 eV."]}, "run_times": {"this_property": ["Our DFT code, r²SCAN single point with density of states, 2 runs (11 atoms, 192 k-points, 980-point k-mesh for the density of states): 21 to 22 s each on 16 vCPUs (AMD EPYC).", "Of these, the runs added for the analysis of the shells (methods run: r²SCAN) used 5.6 vCPU-minutes.", "Of these, the runs added for the analysis of the Fermi level (methods run: r²SCAN) used 5.9 vCPU-minutes.", "A calculation may also rest on runs that weren't added for it."]}}